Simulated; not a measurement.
{"material": "amorphous InPrO₃ on GaN", "family": "amorphous insulators on GaN and silicon carbide", "design": {"channel": "GaN", "host": "In", "guest": "Pr", "share": 0.5, "nitrogen": 0}, "what": "one cell of amorphous InPrO₃", "formula": "In21Pr21O63", "method": "Quenched from the melt with the learned potential PET-MAD, which also gave the vibrations, and relaxed with its cell in r²SCAN (our DFT code). The gap with vibrations is from one snapshot, so its difference from the gap at rest is noisy. A gap is at Γ. It passes over one filled level for every 20 anions, and up to as many empty ones that are spread over fewer than ten atoms. The optical permittivity is from r²SCAN in VASP.", "check_against_measurements": {"summary": "Barriers for holes were compared with 18 photoemission values from three groups, mostly of simple oxides on GaN. A change of insulator within one group's values was 0.63 eV off, against 1.03 eV for predicting no change, but among the metal oxides alone it was hardly better than predicting no change. Barriers for electrons failed the same check (1.6 eV off, no better than no change), and oxynitrides, the interface's own dipole and the other properties are unchecked.", "properties": {"barrier for holes": {"bar": "missed, with an error in a change of 0.63 eV, where 0.5 was allowed and predicting no change gives 1.03", "least_change_taken_as_resolved": "0.65 eV"}}, "failed": {"barrier for electrons": "an error in a change of 1.63 eV, against a bar of 0.50 and 1.60 for predicting no change"}}, "known_limit": "Against 12 measured cases on GaN and SiC, ten of this method's conduction edges were within about 0.8 eV, as often high as low. MgO's was about 3 eV too low, and that of an oxide of Al and Ti 1.5 eV too high. So a change in the barrier for electrons between insulators was no better than predicting none. Where our DFT code holds a lanthanide's 4f shell in the core, it uses pslibrary's PAW files with an added f projector. That projector was set by agreement with VASP, so a repeat in VASP isn't wholly independent.", "caveats": ["The learned potential treated Pr as La. DFT has Pr with its 4f shell in the core, so the edges leave out any 4f levels.", "By our own rule, a cell is partly crystallised if its cations' strongest Bragg peak is over half a perfect crystal's. Glassy ones have 0.15 to 0.4 of it, and some lie between.", "The hybrid's gaps of these glasses can miss those of real films by about 2 eV either way. Silica's is 9.9 eV against a measured 8.9 (Afanas'ev and Stesmans, 2000), and MgO's barriers on GaN are 2.3 eV for holes and 0.1 for electrons, against a measured 1.2 and 2.8 (Supardan and colleagues, 2019)."], "quench_ps": 13.8, "partly_crystallised": true, "density_g_cm3": 6.486, "optical_permittivity_zz": 4.193, "gap_ev": {"r2scan": 2.371, "hse06": 3.301, "dielectric_dependent_pbe0": 3.927, "dielectric_dependent_pbe0_with_vibrations": 3.843}, "cations": {"In": {"anions_around": 5.048, "median_bond_angstrom": 2.14}, "Pr": {"anions_around": 6.667, "median_bond_angstrom": 2.452}}, "largest_force_left_ev_angstrom": 0.022, "structure_from_learned_potential": {"lattice_angstrom": [[11.851, 0.0, 0.0], [0.0, 11.851, 0.0], [0.0, 0.0, 11.851]], "sites_fractional": [["O", 0.567, 0.4817, 0.7021], ["In", 0.8222, 0.0542, 0.3223], ["In", 0.0893, 0.0589, 0.2584], ["Pr", 0.0365, 0.5144, 0.9133], ["In", 0.0528, 0.8155, 0.4284], ["O", 0.3693, 0.2653, 0.3694], ["O", 0.723, 0.6907, 0.3511], ["In", 0.7475, 0.5147, 0.3615], ["O", 0.756, 0.2205, 0.3251], ["O", 0.107, 0.6387, 0.4654], ["In", 0.5319, 0.6466, 0.0478], ["O", 0.3308, 0.0077, 0.8441], ["O", 0.3258, 0.5616, 0.6634], ["In", 0.5973, 0.9777, 0.5514], ["O", 0.8417, 0.385, 0.6785], ["O", 0.7932, 0.1414, 0.6843], ["O", 0.2464, 0.4557, 0.9253], ["O", 0.0703, 0.5599, 0.7154], ["O", 0.7323, 0.2553, 0.0977], ["In", 0.7562, 0.7208, 0.531], ["O", 0.7208, 0.6906, 0.7126], ["O", 0.6013, 0.2504, 0.852], ["In", 0.1892, 0.2809, 0.9299], ["O", 0.0406, 0.1077, 0.6858], ["O", 0.4393, 0.0266, 0.5045], ["O", 0.9531, 0.257, 0.5375], ["O", 0.0882, 0.2321, 0.3157], ["Pr", 0.5776, 0.9717, 0.1207], ["O", 0.9639, 0.4467, 0.0891], ["O", 0.2292, 0.4752, 0.2356], ["O", 0.3601, 0.2336, 0.9057], ["Pr", 0.9827, 0.4643, 0.5432], ["Pr", 0.9054, 0.9957, 0.5993], ["Pr", 0.286, 0.8413, 0.2178], ["O", 0.4753, 0.139, 0.1812], ["O", 0.0896, 0.781, 0.2624], ["O", 0.5763, 0.9904, 0.7243], ["O", 0.8651, 0.8684, 0.0524], ["Pr", 0.0315, 0.7557, 0.7184], ["O", 0.2078, 0.2432, 0.1037], ["In", 0.7391, 0.5143, 0.726], ["Pr", 0.9041, 0.3037, 0.2157], ["O", 0.2569, 0.0755, 0.6332], ["O", 0.9807, 0.9935, 0.3909], ["O", 0.802, 0.4708, 0.8973], ["O", 0.7008, 0.6584, 0.9964], ["Pr", 0.0436, 0.7957, 0.0458], ["In", 0.6857, 0.097, 0.8104], ["O", 0.9108, 0.7939, 0.5403], ["Pr", 0.4234, 0.1432, 0.7165], ["Pr", 0.7311, 0.2601, 0.5261], ["In", 0.9397, 0.2465, 0.7312], ["O", 0.8987, 0.9031, 0.7749], ["O", 0.932, 0.1024, 0.1793], ["Pr", 0.3379, 0.8189, 0.8703], ["Pr", 0.3118, 0.0835, 0.0303], ["O", 0.7127, 0.0016, 0.9505], ["In", 0.2088, 0.4379, 0.7007], ["O", 0.5992, 0.8035, 0.5267], ["O", 0.4486, 0.6031, 0.4777], ["Pr", 0.7669, 0.8052, 0.8804], ["Pr", 0.1364, 0.1914, 0.5132], ["O", 0.1554, 0.9677, 0.1217], ["O", 0.9516, 0.6907, 0.8958], ["O", 0.5493, 0.2338, 0.5802], ["Pr", 0.0603, 0.5792, 0.255], ["In", 0.3, 0.5333, 0.0855], ["O", 0.6166, 0.3994, 0.402], ["O", 0.7844, 0.5474, 0.5364], ["In", 0.8123, 0.5451, 0.0654], ["O", 0.2365, 0.0302, 0.3612], ["O", 0.1176, 0.1151, 0.9252], ["In", 0.7407, 0.3133, 0.9373], ["In", 0.1614, 0.0229, 0.7796], ["Pr", 0.5049, 0.6728, 0.6726], ["In", 0.2385, 0.3064, 0.2608], ["In", 0.2766, 0.6549, 0.5219], ["In", 0.2915, 0.9253, 0.5381], ["O", 0.7216, 0.466, 0.1935], ["O", 0.8731, 0.2102, 0.8925], ["O", 0.4702, 0.6688, 0.8795], ["Pr", 0.517, 0.7405, 0.3457], ["In", 0.7746, 0.7801, 0.1917], ["O", 0.4594, 0.923, 0.283], ["O", 0.3545, 0.332, 0.6965], ["Pr", 0.4499, 0.3965, 0.5261], ["O", 0.3052, 0.7926, 0.4144], ["O", 0.1672, 0.3826, 0.5366], ["O", 0.474, 0.4706, 0.0579], ["O", 0.0858, 0.3399, 0.7975], ["In", 0.4064, 0.0881, 0.3411], ["O", 0.1478, 0.6331, 0.0592], ["O", 0.7421, 0.0426, 0.4847], ["O", 0.3972, 0.9028, 0.0455], ["O", 0.139, 0.8569, 0.8552], ["Pr", 0.9222, 0.0538, 0.9895], ["O", 0.9022, 0.6657, 0.1636], ["O", 0.9215, 0.462, 0.3493], ["Pr", 0.5898, 0.3144, 0.2162], ["Pr", 0.4526, 0.4072, 0.8606], ["O", 0.3446, 0.7994, 0.6591], ["O", 0.7229, 0.9363, 0.2514], ["O", 0.5995, 0.7721, 0.1575], ["O", 0.1178, 0.886, 0.5765], ["O", 0.3866, 0.673, 0.1582]]}, "structure_after_r2scan": {"lattice_angstrom": [[11.506, -0.276, 0.123], [-0.276, 12.08, 0.1], [0.123, 0.1, 11.758]], "sites_fractional": [["O", 0.5623, 0.4908, 0.6943], ["In", 0.8123, 0.0302, 0.3242], ["In", 0.0923, 0.0622, 0.2686], ["Pr", 0.0142, 0.4897, 0.8895], ["In", 0.0791, 0.8117, 0.423], ["O", 0.3811, 0.277, 0.3595], ["O", 0.7293, 0.6843, 0.3521], ["In", 0.7549, 0.5111, 0.3586], ["O", 0.7438, 0.1961, 0.3243], ["O", 0.1089, 0.6308, 0.4558], ["In", 0.5136, 0.6707, 0.0402], ["O", 0.3213, 0.0239, 0.8486], ["O", 0.3194, 0.6065, 0.6721], ["In", 0.5868, 0.9635, 0.5852], ["O", 0.8704, 0.4047, 0.7441], ["O", 0.7949, 0.131, 0.6783], ["O", 0.2329, 0.4568, 0.8985], ["O", 0.073, 0.5627, 0.7086], ["O", 0.7032, 0.2172, 0.1025], ["In", 0.7728, 0.7057, 0.5337], ["O", 0.7388, 0.6819, 0.7157], ["O", 0.6087, 0.2449, 0.8563], ["In", 0.1899, 0.2803, 0.9174], ["O", 0.0407, 0.1043, 0.6718], ["O", 0.4562, 0.0317, 0.4982], ["O", 0.953, 0.2754, 0.5488], ["O", 0.0909, 0.2342, 0.321], ["Pr", 0.5918, 0.0146, 0.1186], ["O", 0.8946, 0.3966, 0.0353], ["O", 0.2406, 0.483, 0.2221], ["O", 0.3649, 0.2421, 0.9088], ["Pr", 0.9922, 0.4657, 0.5515], ["Pr", 0.9076, 0.9819, 0.5951], ["Pr", 0.308, 0.8371, 0.1985], ["O", 0.456, 0.1506, 0.1749], ["O", 0.1049, 0.7661, 0.2503], ["O", 0.5674, 0.0076, 0.7498], ["O", 0.8937, 0.856, 0.055], ["Pr", 0.0282, 0.7502, 0.7198], ["O", 0.1945, 0.2526, 0.096], ["In", 0.737, 0.5088, 0.7312], ["Pr", 0.8933, 0.2934, 0.2128], ["O", 0.2653, 0.0904, 0.6319], ["O", 0.9762, 0.9718, 0.3862], ["O", 0.6962, 0.4751, 0.9172], ["O", 0.6948, 0.6918, 0.0631], ["Pr", 0.063, 0.7606, 0.0322], ["In", 0.7004, 0.0972, 0.8268], ["O", 0.9297, 0.7853, 0.5377], ["Pr", 0.4295, 0.1582, 0.7287], ["Pr", 0.7326, 0.2374, 0.5197], ["In", 0.9385, 0.2368, 0.7322], ["O", 0.896, 0.8932, 0.7706], ["O", 0.9276, 0.0985, 0.1877], ["Pr", 0.3638, 0.8455, 0.8671], ["Pr", 0.3068, 0.0915, 0.0331], ["O", 0.723, 0.9833, 0.9589], ["In", 0.2263, 0.4564, 0.7079], ["O", 0.6279, 0.8031, 0.5453], ["O", 0.4593, 0.6131, 0.4745], ["Pr", 0.7601, 0.7951, 0.8869], ["Pr", 0.1508, 0.2115, 0.5207], ["O", 0.1675, 0.9756, 0.1356], ["O", 0.9316, 0.6678, 0.8969], ["O", 0.5514, 0.2447, 0.5879], ["Pr", 0.0663, 0.5715, 0.2619], ["In", 0.2727, 0.5437, 0.0512], ["O", 0.6313, 0.3886, 0.4125], ["O", 0.7976, 0.5346, 0.5395], ["In", 0.7901, 0.5438, 0.0601], ["O", 0.23, 0.0502, 0.3884], ["O", 0.1117, 0.1136, 0.9185], ["In", 0.7492, 0.3095, 0.955], ["In", 0.1568, 0.0196, 0.7728], ["Pr", 0.514, 0.683, 0.6755], ["In", 0.2437, 0.3159, 0.2502], ["In", 0.2832, 0.6448, 0.5023], ["In", 0.3004, 0.9371, 0.5436], ["O", 0.7202, 0.4458, 0.1953], ["O", 0.8598, 0.1882, 0.8938], ["O", 0.5365, 0.7356, 0.8741], ["Pr", 0.5357, 0.7762, 0.3629], ["In", 0.7983, 0.7706, 0.1917], ["O", 0.4657, 0.9419, 0.2781], ["O", 0.3637, 0.3471, 0.7022], ["Pr", 0.4601, 0.4031, 0.5285], ["O", 0.2984, 0.802, 0.4161], ["O", 0.196, 0.4046, 0.534], ["O", 0.448, 0.5088, 0.0275], ["O", 0.092, 0.329, 0.7785], ["In", 0.4031, 0.0937, 0.3429], ["O", 0.0947, 0.5725, 0.0568], ["O", 0.7369, 0.0284, 0.4896], ["O", 0.4275, 0.9344, 0.0396], ["O", 0.1431, 0.8513, 0.8503], ["Pr", 0.9341, 0.0403, 0.0002], ["O", 0.9028, 0.6388, 0.1658], ["O", 0.9248, 0.4446, 0.3449], ["Pr", 0.584, 0.3017, 0.2373], ["Pr", 0.4823, 0.4011, 0.8658], ["O", 0.4053, 0.8464, 0.6585], ["O", 0.7102, 0.907, 0.2464], ["O", 0.4655, 0.7132, 0.1992], ["O", 0.1279, 0.8808, 0.5846], ["O", 0.2914, 0.7219, 0.0268]]}, "run_times": ["r²SCAN and HSE06 on the channel's crystal in our DFT code (4 atoms): 11 s on 16 vCPUs (Intel Xeon).", "melt, quench and vibrations of the glass with PET-MAD, 6 runs (105 atoms): 906 to 2,257 s each on 4 vCPUs (AMD EPYC, Intel Xeon).", "r²SCAN relaxation of the glass in our DFT code, 6 runs (105 atoms): 140 to 1,167 s each on 16 vCPUs (AMD EPYC, Intel Xeon).", "levels of the glass in our DFT code, once with HSE06 and twice with dielectric-dependent PBE0, 6 runs (105 atoms): 323 to 586 s each on 16 vCPUs (AMD EPYC, Intel Xeon).", "melt and quench of the insulator on the channel with PET-MAD, 10 runs (287 atoms): 722 to 1,549 s each on 16 vCPUs (AMD EPYC, Intel Xeon).", "r²SCAN relaxation of the stack in our DFT code, 10 runs (377 atoms): 422 to 838 s each on 16 vCPUs (AMD EPYC, Intel Xeon)."]}